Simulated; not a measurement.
{"formula": "C2H5CuINS", "space_group": "P31c", "property": "electric field gradients and quadrupole couplings", "method": {"name": "r²SCAN+rVV10", "program": "dft", "known_error": "In our tests on 74 crystals, 83 quadrupole couplings of various elements lay typically 10% from the measured ones, and within 25% four times in five, though small ones can be far off."}, "notes": ["The gradients are for atoms at rest. Vzz is the tensor's principal value of largest size. A coupling is the size of eQVzz/h, for the isotope's tabulated quadrupole moment Q (Stone, IAEA, INDC(NDS)-0833, 2021). A site's number counts its element's sites in the structure's order.", "Spin–orbit coupling is left out, which can move the gradients at and beside I. In our tests it moved some heavy elements' by next to nothing, and Bi's in Bi₂Se₃ by over half.", "Our tests had no ²H, and no ¹⁴N in a molecule. Where water or a CH₃, NH₃ or NH₄ group turns, a measured coupling is an average, and can be far smaller.", "The remaining notes are on the crystal's structure and ground state.", "r²SCAN binds monovalent Cu in halides too weakly against divalent Cu and the metal, by 0.3 to 0.5 eV for each Cu atom in our tests against measurement. So it makes the real CuCl, CuBr and CuI unstable, and halides with less Cu too stable.", "r²SCAN+rVV10 puts Cu's and Ag's filled d levels too high, so such a compound's gap is typically 0.6 to 1.1 eV too narrow, and can close."], "caution": "The crystal's structure or ground state is in some doubt; see the notes after the results.", "values": {"sites": {"N": {"Vzz_1e21_V_per_m2": -5.0, "asymmetry": 0.34, "isotope": "14N", "quadrupole_coupling_size_MHz": 2.47, "highest_NQR_line_MHz": 2.06}, "H1": {"Vzz_1e21_V_per_m2": 3.4, "asymmetry": 0.16, "isotope": "2H", "quadrupole_coupling_size_MHz": 0.235, "highest_NQR_line_MHz": 0.186}, "H2": {"Vzz_1e21_V_per_m2": 3.27, "asymmetry": 0.17, "isotope": "2H", "quadrupole_coupling_size_MHz": 0.226, "highest_NQR_line_MHz": 0.179}, "H3": {"Vzz_1e21_V_per_m2": 2.71, "asymmetry": 0.05, "isotope": "2H", "quadrupole_coupling_size_MHz": 0.187, "highest_NQR_line_MHz": 0.143}, "H4": {"Vzz_1e21_V_per_m2": 2.72, "asymmetry": 0.05, "isotope": "2H", "quadrupole_coupling_size_MHz": 0.188, "highest_NQR_line_MHz": 0.143}, "H5": {"Vzz_1e21_V_per_m2": 2.77, "asymmetry": 0.07, "isotope": "2H", "quadrupole_coupling_size_MHz": 0.191, "highest_NQR_line_MHz": 0.147}, "Cu": {"Vzz_1e21_V_per_m2": -3.39, "asymmetry": 0.2, "Vzz_axis": "at right angles to c", "isotope": "63Cu", "quadrupole_coupling_size_MHz": 18.0, "highest_NQR_line_MHz": 9.07}, "C1": {"Vzz_1e21_V_per_m2": 3.95, "asymmetry": 0.45}, "C2": {"Vzz_1e21_V_per_m2": 1.43, "asymmetry": 0.25}, "S": {"Vzz_1e21_V_per_m2": 16.8, "asymmetry": 0.15, "isotope": "33S", "quadrupole_coupling_size_MHz": 28.3, "highest_NQR_line_MHz": 14.2}, "I": {"Vzz_1e21_V_per_m2": 26.6, "asymmetry": 0.57, "isotope": "127I", "quadrupole_coupling_size_MHz": 442, "highest_NQR_line_MHz": 126}}}, "structure": {"cell": {"a": 11.667, "c": 7.95}, "sites": [["N", "6c", 0.0101, 0.2534, 0], ["H", "6c", 0.0737, 0.2379, 0.4873], ["H", "6c", 0.099, 0.2605, -0.0255], ["H", "6c", 0.1181, 0.5596, 0.9544], ["H", "6c", 0.1425, 0.5293, 0.1647], ["H", "6c", 0.2114, 0.4795, 0.9989], ["Cu", "6c", 0.1421, 0.6833, 0.546], ["C", "6c", 0.0025, 0.3598, 1.0303], ["C", "6c", 0.1271, 0.4896, 1.0368], ["S", "6c", 0.1467, 0.4953, 0.5647], ["I", "6c", -0.0133, 0.698, 0.7875]], "relaxed_in": "r²SCAN+rVV10", "starting_structure": "a measured one from the Crystallography Open Database"}, "ground_state": {"method": "r²SCAN+rVV10", "program": "dft", "energy_above_hull_meV_per_atom": 144, "magnetic_order": "none"}, "notes_on_the_results": {"notes": ["By Löwdin's projections, Cu's d orbitals hold 9.83 electrons, and dxy + dx²−y² − (dxz + dyz)/2 − dz² is +0.03, with z along the axis of Vzz. These counts move charge from anions to cations, so they compare only between sites with like neighbours, and to about 0.03 electron. A positive imbalance makes Vzz more positive, but uneven p orbitals, which aren't counted, often outweigh it.", "The remaining notes are on the crystal's structure and ground state.", "The crystal's relaxation moved far from the starting structure."]}, "run_times": {"this_property": ["r²SCAN+rVV10 single point with electric field gradients (66 atoms, 80 k-points): 43 s on 16 vCPUs (AMD EPYC).", "r²SCAN+rVV10 single point (66 atoms, 80 k-points): 55 s on 16 vCPUs (AMD EPYC).", "Together these used 26 vCPU-minutes."]}}